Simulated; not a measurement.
{"formula": "V6Rh5Pt", "space_group": "Immm", "property": "Bader charges", "method": {"name": "r²SCAN, with Bader's analysis of the density", "program": "our DFT code", "known_error": "In our tests on over 100 crystals, our DFT code's and VASP's mean charges of an element differed by 0.01 e in the median, and by about 0.3 e at most, in perchlorates, where our DFT code's match a calculation with all the electrons."}, "notes": ["Sites are numbered by element in the order of the structure's list, and are given only where an element's atoms differ by 0.05 e or more.", "A Bader charge is not an oxidation state: in a salt it's usually smaller, and in an alloy it also counts how the atoms share the space.", "Our own script averages the atoms' charges, and gives any maximum of the density on a bond between two like atoms of a non-metal or metalloid to those atoms.", "Electrons between the atoms, as in an electride, count as an atom's unless the density has a maximum there.", "The values leave out spin–orbit coupling.", "The remaining notes are on the crystal's structure and ground state.", "r²SCAN can give a metal moments that are too large, or that the real one lacks, and can choose the wrong order."], "caution": "The crystal's structure or ground state is in some doubt; see the notes after the results.", "structure": {"cell": {"a": 3.854, "b": 7.316, "c": 11.624}, "sites": [["V", "4g", 0, 0.2442, 0], ["V", "8l", 0, 0.2525, 0.3308], ["Rh", "2b", 0, 0.5, 0.5], ["Rh", "4i", 0, 0, 0.1673], ["Rh", "4j", 0.5, 0, 0.3338], ["Pt", "2c", 0.5, 0.5, 0]], "relaxed_in": "r²SCAN", "starting_structure": "a calculated one from the Alexandria database"}, "values": {"mean_charges_e": {"V": 1.07, "Rh": -1.01, "Pt": -1.38}, "charges_of_unlike_sites_e": {"Rh1": -1.06, "Rh2": -1.05, "Rh3": -0.94}, "mean_basin_volumes_Å3": {"V": 9.9, "Rh": 17.1, "Pt": 19.4}}, "ground_state": {"method": "r²SCAN", "program": "our DFT code", "energy_above_hull_meV_per_atom": 25, "magnetic_order": "antiferromagnetic", "kind_of_order_is_decided_in_this_method": false}, "notes_on_the_results": {"notes": ["The remaining notes are on the crystal's structure and ground state.", "The magnetic order is undecided, since the lowest states are too close to rank with confidence."]}, "run_times": {"this_property": ["Our DFT code, r²SCAN single point with Bader charges (24 atoms, 320 k-points, spin-polarised): 2.1 min on 16 vCPUs (AMD EPYC)."]}}